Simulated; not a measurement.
{"formula": "LaAg3Al2", "space_group": "P6/mmm", "property": "Bader charges", "method": {"name": "r²SCAN, with Bader's analysis of the density", "program": "our DFT code", "known_error": "In our tests on over 100 crystals, our DFT code's and VASP's mean charges of an element differed by 0.01 e in the median, and by about 0.3 e at most, in perchlorates, where our DFT code's match a calculation with all the electrons."}, "notes": ["A Bader charge is not an oxidation state: in a salt it's usually smaller, and in an alloy it also counts how the atoms share the space.", "Our own script averages the atoms' charges, and gives any maximum of the density on a bond between two like atoms of a non-metal or metalloid to those atoms.", "Electrons between the atoms, as in an electride, count as an atom's unless the density has a maximum there.", "The remaining notes are on the crystal's structure and ground state.", "A real form can lie above another if it is made at high pressure or temperature. DFT can also misrank two forms, as r²SCAN puts rutile above anatase, and hcp Co above bcc."], "values": {"mean_charges_e": {"La": 1.45, "Ag": -1.1, "Al": 0.93}, "mean_basin_volumes_Å3": {"La": 24.1, "Ag": 24.0, "Al": 12.7}}, "structure": {"cell": {"a": 5.754, "c": 4.239}, "sites": [["La", "1a", 0, 0, 0], ["Ag", "3g", 0.5, 0, 0.5], ["Al", "2c", "1/3", "2/3", 0]], "relaxed_in": "r²SCAN", "starting_structure": "a calculated one from the Materials Project"}, "ground_state": {"method": "r²SCAN", "program": "our DFT code", "energy_above_hull_meV_per_atom": 85, "magnetic_order": "none"}, "notes_on_the_results": {"notes": ["The remaining notes are on the crystal's structure and ground state.", "The crystal lies 85 meV per atom above another structure of this formula, one from the Materials Project in space group Cmmm."]}, "run_times": {"this_property": ["Our DFT code, r²SCAN single point with Bader charges (6 atoms, 972 k-points): 16 s on 4 vCPUs (AMD EPYC)."]}}